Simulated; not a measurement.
{"formula": "In2F3", "space_group": "C2/m", "property": "elastic stiffness", "method": {"name": "r²SCAN, from the stresses under strains of about 1% with the atoms relaxed, at 0 K", "program": "dft", "known_error": "In our tests of r²SCAN on semiconductors and insulators without moments, the bulk modulus was typically 6% from the measured one (167 crystals), and the shear modulus 4%, mostly too high (57)."}, "notes": ["The constants are the independent ones, in Voigt's notation, with x along a and y in the plane of a and b.", "The first three moduli are a polycrystal's, as Hill's means of Reuss's and Voigt's bounds, and they give the sound speeds and the Debye temperature. The hydrostatic bulk modulus is a single crystal's, in the limit of zero pressure. The minimum conductivity is Cahill's estimate of what vibrations alone would carry in the same solid fully disordered, at high temperature, and isn't the crystal's.", "An elastically stable crystal can still have unstable vibrations.", "The remaining notes are on the crystal's structure and ground state.", "The gap of a halide in r²SCAN is typically 25 to 35% too narrow, by our tests."], "structure": {"cell": {"a": 15.227, "b": 4.276, "c": 5.999, "beta": 112.8}, "sites": [["In", "4i", 0.0349, 0, 0.2507], ["In", "4i", 0.2676, 0, 0.7979], ["F", "4i", 0.0874, 0, 0.6434], ["F", "4i", 0.1932, 0, 0.377], ["F", "4i", 0.438, 0, 0.6792]], "relaxed_in": "r²SCAN", "starting_structure": "a calculated one from the Alexandria database"}, "values": {"bulk_modulus_GPa": 37.4, "shear_modulus_GPa": 17.8, "young_modulus_GPa": 46.1, "poisson_ratio": 0.29, "elastically_stable": true, "elastic_constants_GPa": {"C11": 48.7, "C12": 21.7, "C13": 28.5, "C22": 98.1, "C23": 26.9, "C33": 57.9, "C44": 17.8, "C55": 17.1, "C66": 16.8, "C15": -5.0, "C25": -7.6, "C35": -7.9, "C46": -2.7}, "density_g_per_cm3": 5.29, "hydrostatic_bulk_modulus_GPa": 35.0, "bulk_modulus_bounds_GPa": [35.0, 39.9], "shear_modulus_bounds_GPa": [16.7, 18.8], "universal_anisotropy_index": 0.77, "bulk_over_shear_modulus": 2.1, "young_moduli_along_x_y_z_GPa": [33.8, 82.7, 37.9], "linear_compressibilities_along_x_y_z_per_TPa": [13.7, 5.4, 9.5], "longitudinal_sound_speed_km_per_s": 3.4, "transverse_sound_speed_km_per_s": 1.83, "mean_sound_speed_km_per_s": 2.05, "debye_temperature_K": 233, "minimum_lattice_thermal_conductivity_W_per_m_K": 0.57}, "ground_state": {"method": "r²SCAN", "program": "dft", "energy_above_hull_meV_per_atom": 1, "magnetic_order": "none"}, "run_times": {"this_property": ["r²SCAN relaxation in a fixed cell for the elastic constants, 9 runs (10 atoms, 135 k-points): from 6 s (1 step) to 23 s (7 steps) on 16 vCPUs (AMD EPYC), summing to 2.3 min."]}}